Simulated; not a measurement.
{"formula": "LaSc5", "space_group": "R32", "property": "electric field gradients and quadrupole couplings", "method": {"name": "r²SCAN", "program": "dft", "known_error": "In our tests on 74 crystals, none a known magnet or with a U, 83 quadrupole couplings lay typically 10% from the measured ones, but small ones can be far off, and in four salts with nearly degenerate d orbitals Fe's Mössbauer splittings were mostly 1.6 to 3 times too large."}, "notes": ["The gradients are for atoms at rest. Vzz is the tensor's principal value of largest size. A coupling is the size of eQVzz/h, for the isotope's tabulated quadrupole moment Q (Stone, IAEA, INDC(NDS)-0833, 2021). A site's number counts its element's sites in the structure's order.", "The gradients are those of the magnetic state, whose order, uneven filling of the orbitals or slight distortion can give a site a gradient or an asymmetry that the structure's symmetry forbids. Where it makes a site's atoms differ, the largest is given. An NQR line leaves out the hyperfine field of that order, which would split it."], "caution": "Some of these results are doubtful; see the notes after them.", "structure": {"cell": {"a": 5.874, "c": 16.057}, "sites": [["La", "3a", 0, 0, 0], ["Sc", "6c", 0, 0, 0.3294], ["Sc", "9e", 0.6759, 0, 0.5]], "relaxed_in": "r²SCAN", "starting_structure": "a calculated one from the Alexandria database"}, "values": {"sites": {"La": {"Vzz_1e21_V_per_m2": 0.39, "asymmetry": 0.0, "isotope": "139La", "quadrupole_coupling_size_MHz": 1.92, "highest_NQR_line_MHz": 0.412}, "Sc1": {"Vzz_1e21_V_per_m2": -0.29, "asymmetry": 0.0, "Vzz_axis": "along c", "isotope": "45Sc", "quadrupole_coupling_size_MHz": 1.54, "highest_NQR_line_MHz": 0.33}, "Sc2": {"Vzz_1e21_V_per_m2": 2.61, "asymmetry": 0.66, "Vzz_axis": "at 65° to its shortest bond (to Sc)", "isotope": "45Sc", "quadrupole_coupling_size_MHz": 13.9, "highest_NQR_line_MHz": 2.84}}}, "ground_state": {"method": "r²SCAN", "program": "dft", "energy_above_hull_meV_per_atom": 75, "magnetic_order": "ferromagnetic", "kind_of_order_is_decided_in_this_method": false}, "notes_on_the_results": {"notes": ["At La, a coarser mesh of k-points may change the gradient by up to a quarter, or by 0.04 × 10²¹ V/m² where it is small.", "The remaining notes are on the crystal's structure and ground state.", "Another structure of this formula, one from Alexandria in space group Cm, lies 8 meV per atom below the crystal.", "The magnetic order is undecided, since the lowest states are too close to rank with confidence. DFT often gives a metal weak moments that the real one lacks, so this one's may not be real."]}, "run_times": {"this_property": ["r²SCAN single point with electric field gradients, 2 runs (6 atoms, spin-polarised): 82 s (14×14×14 k-mesh) and 83 s (11×11×11 k-mesh) on 16 vCPUs (Intel Xeon)."]}}